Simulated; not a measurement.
{"formula": "NaLi2I2Br", "space_group": "Cmc2_1", "property": "orbital make-up of the electronic states", "method": {"name": "r²SCAN+rVV10, with Löwdin's projections of the states", "program": "our DFT code", "known_error": "In our tests on 61 crystals, our DFT code and VASP agreed within 0.05 eV on a centre and 1 point on a share nine times in ten, but another choice of orbitals often changes a share by 10 to 60% of itself, and typically moves a centre by 0.1 eV, or by 0.3 for an early metal's d and 0.7 for a metal's p."}, "notes": ["Our DFT code projects the states on free atoms' orbitals, made orthogonal by Löwdin's method, and our own script averages over energy, so counts and shares are approximate.", "A shell's centre is the mean energy of the middle 80% of its filled states, over all its element's atoms, and its marks are the means around their 10% and 90% points. Its count includes its share of the bonds, so a formally empty shell has one too.", "Energies are from the valence-band top, and states are counted down to −17 eV. A shell may have gaps between its marks, so its centre is a mean and needn't be a level. Weight in a distant band can pull a mark far out, and the centre too.", "The shares of the highest filled and the lowest empty state are means over any states that are degenerate with them. Those within 0.3 eV can differ, since a flatter band nearby can outweigh that state.", "These states are calculated without spin–orbit coupling, which would split Br 4p and I 5p.", "The remaining notes are on the crystal's structure and ground state.", "The gap of a halide in r²SCAN+rVV10 is typically 25 to 35% too narrow, by our tests.", "With spin–orbit coupling a gap in r²SCAN+rVV10 is usually too narrow, so it needn't be nearer the real one than the gap without."], "caution": "Some of these results are doubtful; see the notes after them.", "structure": {"cell": {"a": 13.274, "b": 7.938, "c": 7.418}, "sites": [["Na", "4a", 0, 0.1539, 0], ["Li", "8b", 0.1604, 0.3288, 0.4668], ["I", "8b", 0.1758, 0.3471, 0.8371], ["Br", "4a", 0, 0.1831, 0.3789]], "relaxed_in": "r²SCAN+rVV10", "starting_structure": "a calculated one from the Alexandria database"}, "values": {"filled_shells": {"I 5p": {"electrons_per_atom": 5.7, "centre_eV": -0.74, "lower_mark_eV": -1.7, "upper_mark_eV": -0.2}, "Br 4p": {"electrons_per_atom": 5.8, "centre_eV": -1.57, "lower_mark_eV": -2.0, "upper_mark_eV": -0.8}}, "shares_within_0.3_eV_of_the_valence_band_top_percent": {"I 5p": 94, "Br 4p": 4, "the rest": 1}, "shares_within_0.3_eV_of_the_conduction_band_bottom_percent": {"I 5p": 2, "Br 4p": 1, "the rest": 97}, "shares_of_the_highest_filled_state_percent": {"I 5p": 93, "Br 4p": 6, "the rest": 1}, "shares_of_the_lowest_empty_state_percent": {"the rest": 99}}, "ground_state": {"method": "r²SCAN+rVV10", "program": "our DFT code", "energy_above_hull_meV_per_atom": 50, "magnetic_order": "none"}, "notes_on_the_results": {"notes": ["The rest of the states lies in shells that aren't named, such as most elements' outer s, or in no orbital, as between the atoms. At the conduction-band bottom it is so large that the named shells are a poor description. Most metals' empty p shells aren't projected on, so their neighbours' counts and shares take in part of that weight."]}, "run_times": {"this_property": ["Our DFT code, r²SCAN+rVV10 single point with density of states (12 atoms, 4×4×4 k-mesh, 8×8×8 k-mesh for the density of states): 55 s on 16 vCPUs (Intel Xeon)."]}}